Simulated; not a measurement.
{"material": "Fm-3m Al(111) on I4₁/amd Sn(100)", "family": "joints between two conductors", "design": {"substrate": "Sn", "film": "Al", "fit": 1}, "method": "One abrupt interface between two stoichiometric slabs in vacuum, at 0 K, with the film strained to the substrate. Indices are on the axes of each space group's standard setting. Each crystal was relaxed beforehand in r²SCAN+rVV10 in VASP. The learned potential PET-MAD ranked its faces and endings, and with D3 chose the arrangement, and but for magnetic metals and some other magnets set the film's thinning and inner displacements and each slab's far face, which DFT holds as they are. r²SCAN+rVV10 in our DFT code (PAW, 480 eV, dipole correction) relaxed up to 6 Å on each side of the interface, and the same atoms of each slab alone, for up to three pairs of endings. The values are those of the pair with the highest work of separation less the cost of its two cuts, which is the potential's less what the bare slabs gain in DFT.", "check_against_measurements": {"summary": "The works were compared with published values for 30 pairs. The 6 pairs of solid elements, whose values rest on estimated surface energies, were 0.27 J/m² off (root mean square), but the 24 of a metal on a carbide, nitride or boride, mostly measured as liquid drops and then raised by 28% (the median by which the solid metals' calculated surface energies exceed their liquids' measured surface tensions), were 1.3 J/m² too high on average, and their differences hardly beat predicting none (1.15 against 1.26 J/m²). The work functions of 41 faces, nearly all of elements, were 0.31 eV off, and 0.11 eV too low on average. Works between other compounds, and the distance, are unchecked. About a fifth of the library was added after this comparison: most of its magnets, ordered alloys and semimetals, every crystal of over 24 atoms, and those with Pr, Nd or a noble gas.", "properties": {"work of separation": {"bar": "missed, with an error in a change of 1.18 J/m², against a bar of 0.45 and 1.44 for predicting no change", "least_change_taken_as_resolved": "1.45 J/m²"}, "contact potential": {"bar": "missed, with an error in a change of 0.41 eV, against a bar of 0.30 and 0.82 for predicting no change", "least_change_taken_as_resolved": "0.45 eV"}}}, "warnings": ["Nothing tests how far the two crystals would react in time, or whether this interface could be grown. Other faces, endings or oxygen contents can give very different values."], "substrate": {"formula": "Sn", "space_group": "I4_1/amd", "lattice_lengths_A": [5.836, 5.836, 3.185], "face": "(100)", "cells_in_the_ending": 1, "outer_planes_before_relaxing": "Sn₂, Sn₂ at 2.9 Å", "bare_work_function_eV": 4.1}, "film": {"formula": "Al", "space_group": "Fm-3m", "lattice_lengths_A": [3.978, 3.978, 3.978], "face": "(111)", "cells_in_the_ending": 1, "outer_planes_before_relaxing": "Al, Al at 2.3 Å", "note": "The lattice lengths are the unstrained crystal's, and the bare levels the strained film's.", "bare_work_function_eV": 4.15}, "fit": "8 cells of Al(111) on 3 of Sn(100), with [10-1] along [010], in 55.8 Å² and 72 atoms; the film is strained by +3.8% and −1.9% in the plane and −0.4% along its normal", "values": {"work_of_separation_J_per_m2": 1.21, "shortest_distance_across_A": 2.85, "contact_potential_eV": 0.05}, "standard_errors": {}, "definitions": {"work_of_separation_J_per_m2": "The energy to part the interface into two relaxed slabs, with the film still strained.", "shortest_distance_across_A": "The shortest distance between an atom of the substrate and one of the film.", "contact_potential_eV": "The film's work function less the substrate's, on the bare faces that join."}, "search": ["the learned potential PET-MAD, with D3's dispersion, relaxed 32 placings, and has a work of separation of 1.39 J/m² for this one", "Sn ends, before relaxing and in one cell of its face, in Sn₂, Sn₂ at 2.9 Å"], "other_endings": [], "bonding": "shortest distance across 2.85 Å (Al–Sn, the film's atom first); contacts within 1.17 times their covalent radii and 0.7 Å of both atoms' shortest: Al–Sn 10.8 per nm² at 2.85–3.00 Å", "structure": {"cell_A": [[0.0, 5.836, 0.0], [-9.556, 0.0, 0.0], [0.0, 0.0, 35.84]], "symbols": "Sn Sn Sn Sn Sn Sn Sn Sn Sn Sn Sn Sn Sn Sn Sn Sn Sn Sn Sn Sn Sn Sn Sn Sn Al Al Al Al Al Al Al Al Al Al Al Al Al Al Al Al Al Al Al Al Al Al Al Al Al Al Al Al Al Al Al Al Al Al Al Al Al Al Al Al Al Al Al Al Al Al Al Al", "substrate_atoms": 24, "positions_from_the_learned_potential_A": [[-3.62, 2.92, 6.57], [-6.81, 0.0, 6.61], [-5.42, 5.84, 9.33], [-4.95, 2.92, 9.31], [-3.89, 2.92, 12.22], [-6.44, 5.83, 12.26], [-5.61, 5.82, 15.27], [-4.66, 2.9, 15.2], [-0.44, 2.92, 6.57], [-3.62, 0.0, 6.61], [-2.24, 5.84, 9.33], [-1.76, 2.92, 9.31], [-0.72, 2.91, 12.22], [-3.27, 0.0, 12.23], [-2.42, 5.83, 15.19], [-1.41, 2.91, 15.24], [-6.81, 2.92, 6.57], [-0.44, 0.0, 6.61], [-8.61, 5.84, 9.33], [-8.13, 2.92, 9.31], [-7.06, 2.91, 12.17], [-0.11, 5.83, 12.18], [-8.78, 0.02, 15.06], [-7.83, 2.94, 15.08], [-2.7, 4.24, 29.27], [-1.92, 2.78, 26.97], [-3.55, 2.79, 24.69], [-2.76, 4.25, 22.4], [-1.97, 2.79, 20.12], [-3.58, 2.8, 17.84], [-0.31, 2.78, 29.27], [-9.09, 1.32, 26.97], [-1.16, 1.33, 24.69], [-0.37, 2.79, 22.4], [-9.16, 1.31, 20.12], [-1.21, 1.32, 17.82], [-2.7, 1.32, 29.27], [-1.92, 5.7, 26.97], [-3.55, 5.71, 24.69], [-2.76, 1.33, 22.4], [-2.01, 5.71, 20.12], [-3.6, 5.71, 17.84], [-0.31, 5.7, 29.27], [-9.09, 4.24, 26.97], [-1.16, 4.25, 24.69], [-0.37, 5.71, 22.4], [-9.16, 4.26, 20.12], [-1.22, 4.27, 17.84], [-7.48, 4.24, 29.27], [-6.7, 2.78, 26.97], [-8.33, 2.79, 24.69], [-7.54, 4.25, 22.4], [-6.78, 2.79, 20.13], [-8.38, 2.78, 17.85], [-5.09, 2.78, 29.27], [-4.31, 1.32, 26.97], [-5.94, 1.33, 24.69], [-5.15, 2.79, 22.4], [-4.38, 1.34, 20.11], [-5.99, 1.35, 17.85], [-7.48, 1.32, 29.27], [-6.7, 5.7, 26.97], [-8.33, 5.71, 24.69], [-7.54, 1.33, 22.4], [-6.75, 5.71, 20.12], [-8.37, 5.7, 17.85], [-5.09, 5.7, 29.27], [-4.31, 4.24, 26.97], [-5.94, 4.25, 24.69], [-5.15, 5.71, 22.4], [-4.38, 4.23, 20.11], [-5.99, 4.23, 17.82]], "relaxed_positions_A": [[-3.62, 2.92, 6.57], [-6.81, 0.0, 6.61], [-5.42, 5.84, 9.33], [-4.95, 2.92, 9.31], [-3.9, 2.91, 12.24], [-6.45, 5.83, 12.29], [-5.59, 5.81, 15.24], [-4.75, 2.89, 15.18], [-0.44, 2.92, 6.57], [-3.62, 0.0, 6.61], [-2.24, 5.84, 9.33], [-1.76, 2.92, 9.31], [-0.71, 2.91, 12.25], [-3.26, -0.0, 12.26], [-2.41, 5.82, 15.17], [-1.54, 2.91, 15.18], [-6.81, 2.92, 6.57], [-0.44, 0.0, 6.61], [-8.61, 5.84, 9.33], [-8.13, 2.92, 9.31], [-7.05, 2.91, 12.18], [-0.13, 5.83, 12.18], [-8.75, -0.01, 15.02], [-7.92, 2.91, 15.03], [-2.66, 4.24, 29.34], [-1.89, 2.79, 27.04], [-3.52, 2.8, 24.76], [-2.72, 4.25, 22.47], [-1.97, 2.8, 20.18], [-3.6, 2.81, 17.85], [-0.27, 2.79, 29.34], [-9.05, 1.33, 27.04], [-1.13, 1.34, 24.76], [-0.33, 2.8, 22.47], [-9.15, 1.33, 20.18], [-1.22, 1.35, 17.83], [-2.66, 1.33, 29.34], [-1.89, 5.71, 27.04], [-3.52, 5.71, 24.76], [-2.72, 1.34, 22.47], [-1.99, 5.72, 20.17], [-3.58, 5.72, 17.86], [-0.27, 5.7, 29.34], [-9.05, 4.25, 27.04], [-1.13, 4.25, 24.76], [-0.33, 5.71, 22.47], [-9.15, 4.26, 20.18], [-1.22, 4.25, 17.84], [-7.44, 4.24, 29.34], [-6.66, 2.79, 27.04], [-8.3, 2.8, 24.76], [-7.5, 4.25, 22.47], [-6.76, 2.8, 20.19], [-8.35, 2.8, 17.86], [-5.05, 2.79, 29.34], [-4.28, 1.33, 27.04], [-5.91, 1.34, 24.76], [-5.11, 2.8, 22.47], [-4.37, 1.34, 20.18], [-6.0, 1.33, 17.86], [-7.44, 1.33, 29.34], [-6.66, 5.71, 27.04], [-8.3, 5.71, 24.76], [-7.5, 1.34, 22.47], [-6.75, 5.71, 20.19], [-8.39, 5.72, 17.84], [-5.05, 5.7, 29.34], [-4.28, 4.25, 27.04], [-5.91, 4.25, 24.76], [-5.11, 5.71, 22.47], [-4.38, 4.24, 20.18], [-6.0, 4.26, 17.84]], "largest_force_eV_per_A": 0.03}, "run_times": ["structure search with the learned potential PET-MAD and D3 (72 atoms): 72 s on 16 vCPUs (Intel Xeon).", "r²SCAN+rVV10 relaxation of a slab in our DFT code, 3 runs (24 to 72 atoms): 18 to 193 s each on 16 vCPUs (AMD EPYC, Intel Xeon).", "r²SCAN+rVV10 single point of a slab in our DFT code, 3 runs (24 to 72 atoms): 16 to 75 s each on 16 vCPUs (AMD EPYC)."]}